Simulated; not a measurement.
{"formula": "Ba4Fe3MoO12", "space_group": "P4/mmm", "property": "electric field gradients and quadrupole couplings", "method": {"name": "r²SCAN+U (U = 2.5 eV on Fe and 2.7 eV on Mo)", "program": "dft", "known_error": "In our tests on 74 crystals, none a known magnet or with a U, 83 quadrupole couplings lay typically 10% from the measured ones, but small ones can be far off, and in four salts with nearly degenerate d orbitals Fe's Mössbauer splittings were mostly 1.6 to 3 times too large."}, "notes": ["The gradients are for atoms at rest. Vzz is the tensor's principal value of largest size. A coupling is the size of eQVzz/h, for the isotope's tabulated quadrupole moment Q (Stone, IAEA, INDC(NDS)-0833, 2021). A site's number counts its element's sites in the structure's order.", "The gradients are those of the magnetic state, whose order, uneven filling of the orbitals or slight distortion can give a site a gradient or an asymmetry that the structure's symmetry forbids. Where it makes a site's atoms differ, the largest is given. An NQR line leaves out the hyperfine field of that order, which would split it.", "The remaining notes are on the crystal's structure and ground state.", "In our tests on oxides, the gap in r²SCAN with a U missed measured ones by 0.5 eV on average, and was about as often too wide as too narrow.", "r²SCAN+U can choose the wrong magnetic order, or give one to a crystal that really has none."], "caution": "The crystal's structure or ground state is in some doubt; see the notes after the results.", "structure": {"cell": {"a": 5.647, "c": 8.127}, "sites": [["Ba", "4i", 0, 0.5, 0.241], ["Fe", "1a", 0, 0, 0], ["Fe", "1b", 0, 0, 0.5], ["Fe", "1c", 0.5, 0.5, 0], ["Mo", "1d", 0.5, 0.5, 0.5], ["O", "2g", 0, 0, 0.2469], ["O", "2h", 0.5, 0.5, 0.266], ["O", "4j", 0.2603, 0.2603, 0], ["O", "4k", 0.2584, 0.2584, 0.5]], "relaxed_in": "r²SCAN+U (U = 2.5 eV on Fe and 2.7 eV on Mo)", "starting_structure": "a guess, made by putting other elements into another crystal's structure, and relaxing or resizing it with learned potentials"}, "values": {"sites": {"Ba": {"Vzz_1e21_V_per_m2": -2.54, "asymmetry": 0.41, "isotope": "137Ba", "quadrupole_coupling_size_MHz": 14.5, "highest_NQR_line_MHz": 7.44}, "Fe1": {"Vzz_1e21_V_per_m2": -5.64, "asymmetry": 0.0}, "Fe2": {"Vzz_1e21_V_per_m2": -3.23, "asymmetry": 0.0}, "Fe3": {"Vzz_1e21_V_per_m2": 4.91, "asymmetry": 0.0}, "Mo": {"Vzz_1e21_V_per_m2": -4.92, "asymmetry": 0.0, "isotope": "95Mo", "quadrupole_coupling_size_MHz": 2.62, "highest_NQR_line_MHz": 0.785}, "O1": {"Vzz_1e21_V_per_m2": 7.42, "asymmetry": 0.0, "Vzz_axis": "along c (towards a neighbouring Fe)", "isotope": "17O", "quadrupole_coupling_size_MHz": 4.59, "highest_NQR_line_MHz": 1.38}, "O2": {"Vzz_1e21_V_per_m2": 2.64, "asymmetry": 0.0, "Vzz_axis": "along c (towards a neighbouring Mo)", "isotope": "17O", "quadrupole_coupling_size_MHz": 1.64, "highest_NQR_line_MHz": 0.491}, "O3": {"Vzz_1e21_V_per_m2": 10.6, "asymmetry": 0.14, "Vzz_axis": "at right angles to c (towards a neighbouring Fe)", "isotope": "17O", "quadrupole_coupling_size_MHz": 6.59, "highest_NQR_line_MHz": 1.97}, "O4": {"Vzz_1e21_V_per_m2": 3.85, "asymmetry": 0.23, "Vzz_axis": "at right angles to c (along its bonds to Fe and Mo)", "isotope": "17O", "quadrupole_coupling_size_MHz": 2.38, "highest_NQR_line_MHz": 0.707}}}, "ground_state": {"method": "r²SCAN+U", "program": "dft", "energy_above_hull_meV_per_atom": 19, "magnetic_order": "ferrimagnetic"}, "notes_on_the_results": {"notes": ["By Löwdin's projections, O1's p orbital along the axis of Vzz holds 1.61 electrons, and the two across it 1.72 each on average; O3's p orbital along the axis of Vzz holds 1.54 electrons, and the two across it 1.74 each on average; O4's p orbital along the axis of Vzz holds 1.62 electrons, and the two across it 1.67 each on average. These counts move charge from anions to cations, so they compare only between sites with like neighbours, and to about 0.03 electron. In our tests such counts followed large changes of a gradient, but not always those of about 10%.", "The remaining notes are on the crystal's structure and ground state.", "The electrons with a U may settle in several states, and this is the lowest that a search found in this cell."]}, "run_times": {"this_property": ["r²SCAN+U single point with electric field gradients (20 atoms, 150 k-points, spin-polarised): 30 s on 16 vCPUs (Intel Xeon).", "r²SCAN+U single point (20 atoms, 150 k-points, spin-polarised): 14 s on 16 vCPUs (AMD EPYC).", "Together these used 12 vCPU-minutes."]}}